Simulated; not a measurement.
{"formula": "Ca2P2S6", "space_group": "P2_1/c", "property": "point defect", "of": {"defect": "N on S's site", "site": ["S", "4e", 0.0797, 0.1937, 0.9324]}, "method": {"name": "r²SCAN supercell at one k-point, searched from several starting structures in PBEsol, corrected for its size, and set against HSE06's band edges", "program": "VASP 6.6.1, with our DFT code for the band edges and the permittivity, and pydefect 0.10.1 for the correction", "known_error": "Twenty-four acceptors' levels were 0.26 eV from measured ones on average, and mostly too deep; formation energies were 0.5 eV off for Schottky and Frenkel pairs, nearly all in halides, and a like calculation of neutral oxygen vacancies was 0.8 eV off."}, "notes": ["Charges from +1 to −1 were calculated, in a supercell of 60 atoms whose images lie 9.8 Å apart. There, at one mean-value k-point, away from Γ, VASP relaxed nine defect structures with PBEsol, and then, with r²SCAN, the best at each charge that the defect held. A relaxation stops, often at its first step in the second functional, once it is predicted to gain under 4 meV more in the first or 8 meV in the second, and that gain is counted. One that runs out of steps may have up to 50 meV left. The size correction (after Kumagai and Oba) uses a static permittivity of 8.8 to 11.6 by axis. Of three sites it is on the one that is lowest at a charge of −1, by 0.05 and 0.18 eV in PBEsol. Its other charges were started only there, and on another site its levels may differ.", "The remaining notes are on the crystal's structure and ground state.", "The gap in r²SCAN is typically 20 to 30% too narrow, by our tests."], "caution": "Some of these results are doubtful; see the notes after them.", "values": {"host_band_gap_eV": 4.22, "stable_charges": [1, 0, -1], "transition_levels": [{"charges": "+1/0", "above_valence_band_eV": 0.78, "below_conduction_band_eV": 3.44}, {"charges": "0/-1", "above_valence_band_eV": 1.14, "below_conduction_band_eV": 3.09}], "formation_energy_with_fermi_level_at_valence_band_top_eV": {"+1": 1.8, "0": 2.58, "-1": 3.72}, "formation_energy_with_fermi_level_in_mid_gap_eV": 1.6, "growth_for_these_energies": {"favours_the_defect": "most", "chemical_potentials_from_elements_at_0_K_eV": {"N": -1.03, "S": -0.66}, "in_equilibrium_with": ["N₂ gas at 1000 K and 1 bar", "elemental P", "solid CaS from the Materials Project"]}, "unpaired_electrons": {"+1": 0, "0": 1, "-1": 0}, "capture_of_a_carrier": {"charge_before": 0, "captures": "electron", "zero_phonon_line_eV": 3.09, "relaxation_energy_eV": 0.83, "mean_phonon_energy_meV": 51, "huang_rhys_factor": 16.2, "classical_barrier_to_nonradiative_capture_eV": 1.55, "emission_peak_if_radiative_eV": 2.26, "emission_width_at_300_K_eV": 0.56}}, "structure": {"cell": {"a": 6.575, "b": 7.316, "c": 11.135, "beta": 124.07}, "sites": [["Ca", "4e", 0.2134, 0.1193, 0.2525], ["P", "4e", 0.1351, 0.6087, 0.0659], ["S", "4e", 0.0797, 0.1937, 0.9324], ["S", "4e", 0.2748, 0.6933, 0.9531], ["S", "4e", 0.3832, 0.0067, 0.7592]], "relaxed_in": "r²SCAN", "starting_structure": "a calculated one from the Materials Project"}, "ground_state": {"method": "r²SCAN", "program": "our DFT code", "energy_above_hull_meV_per_atom": 0, "magnetic_order": "none"}, "notes_on_the_results": {"notes": ["Aligned by the mean electrostatic potential, HSE06's valence-band top lies 0.41 eV below r²SCAN's, and its conduction-band bottom 0.27 eV above r²SCAN's, whose gap is 3.54 eV with the supercell's settings. Unless it is said below, a deep level stays put while those edges move, so its depth changes by that edge's shift.", "At a charge of −1, it has 1 P at 1.56 Å, where S had 1 P at 2.03 Å, and lies 0.4 Å off the site, and one Ca atom has moved 0.7 Å towards the defect's site. At a charge of 0, with one unpaired electron and 67% of the atoms' spin on one N, it has 1 P at 1.61 Å, where S had 1 P at 2.03 Å, and lies 0.6 Å off the site. At a charge of +1, it has 1 P at 1.53 Å, where S had 1 P at 2.03 Å, and lies 0.5 Å off the site.", "At a charge of 0 the defect can capture an electron from the conduction-band bottom, which frees 3.09 eV. The atoms then move, by 3.4 amu^½ Å in mass-weighted distance, and give 0.83 eV to phonons, so the emission peaks at 2.26 eV. Of that relaxation, 0.20 eV is the correction for the cell's size, mostly for the ions' polarisation beyond it. The motion and its forces are only those within the cell. By the forces that set off that motion, the phonons' mean energy is 51 meV, and so the Huang–Rhys factor is 16. That makes the band 0.48 eV wide at half its height in the cold, and 0.56 eV at 300 K. The two states' parabolas cross 1.5 eV up, which is the classical barrier to capture without light. Any error in HSE06's gap passes into these energies. Stiff modes rule the phonons' mean energy, so the Huang–Rhys factor is a lower bound. The electron is taken from its band's edge, though by this method it first traps itself in this crystal, by 0.61 eV, which would lower the zero-phonon line by as much. In our tests in GaN, this method's emission peaks were 0.15 to 0.9 eV too low.", "N₂ is taken as no richer than at 1000 K and 1 bar, and all else is at 0 K. With the Fermi level less than 0.51 eV below the conduction-band bottom its energy is below zero, so it would form until it had pushed the Fermi level back.", "Only the nearest neighbours are listed, so longer bonds may be left out. HSE06 often makes so wide a gap too narrow, by a few tenths of an eV or, in the widest, by over 2 eV, so levels may lie further from one edge or both than is given, and one just inside the true gap may be missed. The edges' error also passes into the formation energies of charged states, and of those with a shallow or localised carrier."]}, "run_times": {"this_property": ["Our DFT code, r²SCAN single point (20 atoms, 24 k-points): 10 s on 4 vCPUs (AMD EPYC).", "Our DFT code, HSE06 single point with band energies (20 atoms, 12 k-points, bands at 3 k-points): 85 s on 16 vCPUs (AMD EPYC).", "Our DFT code, r²SCAN single point with band energies (20 atoms, 54 k-points, bands at 4 k-points): 8 s on 16 vCPUs (AMD EPYC).", "Our DFT code, r²SCAN DFPT Γ-point phonons, permittivity and Born charges with their ground state (20 atoms, 24 k-points, further k-points of its own for the field's response): 45 s on 16 vCPUs (AMD EPYC).", "pydefect, finite-size charge corrections, 10 runs: 2 to 3 s each on 4 vCPUs (Intel Xeon), summing to 23 s.", "Its runs, timed or not, include those on the perfect crystal, and any on an element, but not those behind its hull of competing phases."]}}